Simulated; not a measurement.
{"formula": "Zn14GaAl", "space_group": "P4/mmm", "property": "plasma frequency and Fermi velocity", "method": {"name": "r²SCAN", "program": "The DFT code and BoltzTraP2 26.3.1", "known_error": "In our tests on 28 metals, its plasma frequencies missed the measured ones by 13% in the median and were mostly too high, most of all in the magnets Fe and FeSn, at 1.7 and 2.6 times the measured."}, "notes": ["BoltzTraP2 interpolated the bands from 10200 irreducible k-points. The sums over the Fermi surface are at 300 K, without spin–orbit coupling. The plasma frequency is Drude's, unscreened. All electrons are taken to have one mean free path λ, which isn't calculated. Correlations that make electrons heavier are left out."], "caution": "The crystal's structure or ground state is in some doubt; see the notes after the results.", "values": {"plasma_frequency_eV": 10.41, "rms_fermi_velocity_1e5_m_per_s": 14.6, "resistivity_times_mean_free_path_1e-16_ohm_m2": 6.85, "lowest_plasma_frequency_eV": 10.4, "highest_plasma_frequency_eV": 10.43, "resistivity_times_mean_free_path_along_best_axis_1e-16_ohm_m2": 6.84, "resistivity_times_mean_free_path_along_worst_axis_1e-16_ohm_m2": 6.87}, "structure": {"cell": {"a": 5.493, "c": 7.78}, "sites": [["Zn", "1a", 0, 0, 0], ["Zn", "1c", 0.5, 0.5, 0], ["Zn", "2e", 0, 0.5, 0.5], ["Zn", "2f", 0, 0.5, 0], ["Zn", "8r", 0.251, 0.251, 0.2457], ["Ga", "1b", 0, 0, 0.5], ["Al", "1d", 0.5, 0.5, 0.5]], "relaxed_in": "r²SCAN", "starting_structure": "a calculated one from the Alexandria database"}, "ground_state": {"method": "r²SCAN", "program": "dft", "energy_above_hull_meV_per_atom": 43, "magnetic_order": "none"}, "notes_on_the_results": {"notes": ["The plasma frequency is 10.40 eV in the ab plane and 10.43 along c, with a root mean square of 10.41. On their own k-mesh, these sums have 0.28 states per eV and atom at the Fermi level.", "The resistivity times λ is 6.84 × 10⁻¹⁶ Ω m² in the ab plane and 6.87 along c, with a harmonic mean of 6.85.", "The remaining notes are on the crystal's structure and ground state.", "Another structure of this formula, one built by analogy in space group P-6m2, lies 10 meV per atom below the crystal."]}, "run_times": {"this_property": ["r²SCAN single point with band energies, 18 runs (16 atoms, 245 k-points): from 7 s (bands at 42 k-points) to 89 s (bands at 2,040 k-points) on 16 vCPUs (AMD EPYC), summing to 14 min.", "BoltzTraP2, band interpolation and Boltzmann transport, 5 runs (16 atoms, 8 bands): from 17 s (224 irreducible k-points) to 39 s (1,443 irreducible k-points) on 4 vCPUs (AMD EPYC), summing to 2.0 min.", "BoltzTraP2, band interpolation and Boltzmann transport, 2 runs (16 atoms, 8 bands): 80 s (3,825 irreducible k-points) and 9.6 min (10,200 irreducible k-points) on 32 vCPUs (AMD EPYC).", "Together these used 9.7 vCPU-hours."]}}